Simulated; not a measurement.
{"formula": "Sc3Pd", "space_group": "Pnma", "property": "relaxed structure and formation energy", "method": {"name": "r²SCAN", "program": "dft", "known_error": "On alloys and other crystals with few anions or none in our tests, it missed measured formation enthalpies by 0.05 eV per atom and volumes by 1.5% on average. Its competing phases and elements may have used any of our builds. Put on one zero, their energies agreed within 0.13 meV per atom in nine of ten, but about one magnetic run in fifty ended in another state."}, "notes": ["The hull is built from a list of measured and predicted phases of these elements, in the same method. Most of those were relaxed by a learned potential and then loosely by DFT, which in a few left the potential's cell as it was.", "In our tests the cohesive energies of 22 transition metals missed by 0.4 eV per atom on average, and a compound carries its elements' errors in proportion.", "The states at the Fermi level are averaged over about 0.1 eV.", "A label such as Sc1 counts that element's sites, in the structure's order.", "The formation energy is relative to hcp Sc (ferromagnetic in r²SCAN, unlike the real metal; the moments lower that metal by about 40 meV per Sc atom) and fcc Pd (ferromagnetic in r²SCAN, unlike the real metal; the moments lower that metal by about 10 meV per Pd atom).", "Our list of phases has no other structure of this formula, so none was compared."], "structure": {"cell": {"a": 6.383, "b": 8.871, "c": 6.151}, "sites": [["Sc", "4c", 0.0189, 0.25, 0.1023], ["Sc", "8d", 0.193, 0.0522, 0.6964], ["Pd", "4c", 0.4238, 0.25, 0.9739]], "relaxed_in": "r²SCAN", "before_relaxation": {"source": "a guess, made by putting other elements into a structure that a learned potential had relaxed, and scaling its cell", "space_group": "Pnma", "cell": {"a": 6.421, "b": 8.882, "c": 6.133}, "sites": [["Sc", "4c", 0.0182, 0.25, 0.1148], ["Sc", "8d", 0.1902, 0.0557, 0.6898], ["Pd", "4c", 0.4082, 0.25, 0.9606]]}}, "values": {"formation_energy_eV_per_atom": -0.461, "energy_above_hull_meV_per_atom": 35, "cohesive_energy_eV_per_atom": 4.51, "band_gap_eV": 0.0, "states_at_fermi_level_per_eV_per_atom": 1.18, "unenhanced_sommerfeld_coefficient_mJ_per_K2_per_mol_of_atoms": 2.79, "density_g_per_cm3": 4.6, "volume_Å3_per_atom": 21.77, "magnetic_order": "none", "dimensions_of_bonding": 3, "is_polar": false, "nearest_neighbours_Å": {"Sc–Pd": 2.67}, "neighbours": {"Sc1": "2 Pd at 2.68 and 2.70 Å (120° apart) and 10 Sc at 3.25 to 3.67 Å [1 more Pd at 3.60 Å]", "Sc2": "3 Pd (1 at 2.67, 1 at 2.86 and 1 at 3.10 Å) and 10 Sc at 3.25 to 3.57 Å", "Pd": "8 Sc at 2.67 to 3.10 Å"}, "lowest_mixture_of_other_formulas": [{"formula": "Sc2Pd", "space_group": "Fd-3m", "share_of_atoms": 0.75, "formation_energy_eV_per_atom": -0.662, "structure_is_from": "the Materials Project"}, {"formula": "Sc", "share_of_atoms": 0.25}], "energy_above_that_mixture_meV_per_atom": 35}, "notes_on_the_results": {"notes": ["DFT reaches this structure both by itself and after a learned potential has taken the relaxation's first steps. No distortion of lower symmetry was looked for, except any that an order of spins or orbitals brings, so the crystal may be unstable against one.", "No lower state came from starting with parallel or opposed spins."]}, "run_times": {"relaxation_and_ground_state": ["The learned potential PET-MAD, first guess at the structure, which DFT may not use (16 atoms): 16 s on 4 vCPUs (AMD EPYC).", "r²SCAN single point, 3 runs (16 atoms): from 29 s (36 k-points, spin-polarised) to 34 s (96 k-points, light settings) on 4 vCPUs, summing to 97 s.", "r²SCAN single point, 18 runs (16 atoms): from 13 s (240 k-points) to 31 s (96 k-points, spin-polarised, light settings) on 16 vCPUs, summing to 6.3 min.", "r²SCAN relaxation, 3 runs (16 atoms, 6 steps): from 19 s (120 k-points) to 58 s (54 k-points, spin-polarised) on 16 vCPUs (AMD EPYC), summing to 1.9 min.", "r²SCAN single point with band energies (16 atoms, 144 k-points, bands at 143 k-points): 17 s on 16 vCPUs (AMD EPYC).", "Together these used 2.4 vCPU-hours."]}}